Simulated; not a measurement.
{"formula": "Fe7Co4Ga", "space_group": "P-1", "property": "plasma frequency and Fermi velocity", "method": {"name": "r²SCAN", "program": "The DFT code and BoltzTraP2 26.3.1", "known_error": "In our tests on 28 metals, its plasma frequencies missed the measured ones by 13% in the median and were mostly too high, most of all in the magnets Fe and FeSn, at 1.7 and 2.6 times the measured."}, "notes": ["BoltzTraP2 interpolated the bands from 6164 irreducible k-points. The sums over the Fermi surface are at 300 K, without spin–orbit coupling. The plasma frequency is Drude's, unscreened. All electrons are taken to have one mean free path λ, which isn't calculated. Correlations that make electrons heavier are left out.", "These are the figures of the magnetic order that is given, and can change much with that order.", "The remaining notes are on the crystal's structure and ground state.", "r²SCAN puts the magnetic metals Cr, Fe and Co too low in energy beside many of their compounds, so one that has been made can seem unstable, most of all where that element is among its competing phases.", "r²SCAN can give a metal moments that are too large, or that the real one lacks, and can choose the wrong order."], "values": {"plasma_frequency_eV": 5.38, "rms_fermi_velocity_1e5_m_per_s": 5.47, "resistivity_times_mean_free_path_1e-16_ohm_m2": 11.8, "lowest_plasma_frequency_eV": 5.23, "highest_plasma_frequency_eV": 5.6, "resistivity_times_mean_free_path_along_best_axis_1e-16_ohm_m2": 10.9, "resistivity_times_mean_free_path_along_worst_axis_1e-16_ohm_m2": 12.7, "spin_polarisation_of_current_percent": 76}, "structure": {"cell": {"a": 4.729, "b": 4.953, "c": 6.227, "alpha": 82.3, "beta": 77.84, "gamma": 80.12}, "sites": [["Fe", "1a", 0, 0, 0], ["Fe", "2i", 0.1741, 0.5838, 0.3382], ["Fe", "2i", 0.3362, 0.1688, 0.6647], ["Fe", "2i", 0.4939, 0.7537, 0.9938], ["Co", "2i", 0.1657, 0.0846, 0.3332], ["Co", "2i", 0.3362, 0.6718, 0.661], ["Ga", "1c", 0, 0.5, 0]], "relaxed_in": "r²SCAN", "starting_structure": "a calculated one from the Alexandria database"}, "ground_state": {"method": "r²SCAN", "program": "dft", "energy_above_hull_meV_per_atom": 53, "magnetic_order": "ferromagnetic"}, "notes_on_the_results": {"notes": ["The plasma frequency is 5.60 eV at 6° from a, 5.29 at 4° from [01−1] and 5.23 at 21° from [011], with a root mean square of 5.38.", "The resistivity times λ is 10.9 × 10⁻¹⁶ Ω m² at 8° from the normal to the bc plane, 12.1 at 23° from the normal to the ac plane and 12.7 at 14° from [011], with a harmonic mean of 11.8.", "The mean plasma frequency is 5.05 eV for the majority spin and 1.87 eV for the minority spin, which add in squares. In these sums the two spins have 0.15 and 0.28 states per eV and atom, with root-mean-square velocities of 8.75 and 2.34 × 10⁵ m/s. With one relaxation time, the current's spin polarisation is 76%, in favour of the majority spin."]}, "run_times": {"this_property": ["r²SCAN single point with band energies, 33 runs (12 atoms, 660 k-points, spin-polarised): from 51 s (bands at 324 k-points) to 92 s (bands at 320 k-points) on 16 vCPUs (AMD EPYC), summing to 38 min.", "BoltzTraP2, band interpolation and Boltzmann transport, 3 runs (12 atoms): from 20 s (15 bands, 282 irreducible k-points) to 46 s (15 bands, 2,162 irreducible k-points) on 4 vCPUs (AMD EPYC), summing to 88 s.", "BoltzTraP2, band interpolation and Boltzmann transport (12 atoms, 15 bands, 6,164 irreducible k-points): 2.1 min on 32 vCPUs (AMD EPYC).", "Together these used 11 vCPU-hours."]}}